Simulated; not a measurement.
{"conductor": "OsSi (CsCl type)", "space_group": "Pm-3m (221)", "shape": "a free-standing wire along [111]", "atoms_in_the_bare_cut's_repeat": "Os12Si12", "nominal_diameter_nm_at_r²SCAN's_lattice": 0.87, "series": ["The wires of OsSi (CsCl type) along [111]", "Conductors' bare wires of about 0.8 nm in diameter"], "about": "The ballistic conductance counts the channels that are open along the current, with the atoms at rest. It's the most that this perfect periodic structure could pass, with ideal contacts, and isn't a resistivity: a real line conducts far less once it's longer than a mean free path, and roughness can scatter its surface's states most.", "method": "Plane-wave PAW DFT in VASP, in r²SCAN, PBEsol, RPBE and PBEsol+SOC, at 450 eV, with the datasets Si and Os, about 11 Å of vacuum and no dipole correction. The structure is r²SCAN's, and in PBEsol and RPBE it's scaled evenly to that method's own bulk volume, without being relaxed again. PBEsol+SOC adds spin–orbit coupling to PBEsol's converged potential, without further self-consistency. The self-consistent run, which gives the work function, has a Gaussian smearing of 0.06 eV, and k-points that span 60 Å or more. In its fixed potential we took the bands and their slopes at 39 k-points in r²SCAN, on a mesh that is 3 times as fine near the Fermi level. Our own script then continued each level linearly across its cell of that mesh, found the chemical potential at 300 K, and averaged the number of open channels over the electrons' energies. The bulk's values are calculated likewise, along the same direction. The nominal diameter and cross-section are those of a cylinder that holds the conductor's atoms at the bulk's mean volume for an atom. The excess energy is at 0 K, over as much of the bulk crystal as its atoms make. 1 fΩ m² is 10⁻¹⁵ Ω m², and one quantum is 77.5 µS.", "structure_found_by": "Of the round cuts of about this diameter through the crystal, we took the one that breaks the fewest bonds for its girth and keeps near the formula, by a count of bonds and not by DFT. It keeps r²SCAN's bulk lattice along its axis, in the shortest repeat. PBEsol relaxed all its atoms, both as cut and from a shaken start with no symmetry. The shaken one ended no lower, to within 8 meV, so r²SCAN then relaxed the other. Longer repeats and other packings weren't searched, so it needn't be the lowest form, and a real wire might reconstruct or break up. r²SCAN's relaxation has 0.1 eV of smearing, and k-points that span 80 Å or more. With those it also tried a start with parallel moments and one with mixed signs. No moment of 0.1 μB stayed that lowers the cell by 3 meV, so the final runs start with no spin. r²SCAN was also searched again with its final run's settings, from parallel and mixed moments, and the lowest settled state is taken if it's over 3 meV lower, in that method alone and with no further relaxation. A gain of under 30 meV must also pass 3 meV on denser k-points. We also relaxed it once more from the start that gave r²SCAN's second state, but that didn't settle, so it isn't used.", "tests": "Our sums gave free electrons' exact conductance within 1% in one, two and three dimensions, but they can miscount at a node or a small gap, usually upwards, unless the mesh there is very fine. Several metals' bulk conductances are within about 1% of those that a second code, our DFT code, gave by another method, and CoSi's and CuAl2's within 3%. A finer mesh moved most tested bulks' by at most about 1%. In six wires, of Cu, Ru, Mo, NiAl, CoSi and NbAs, a cutoff of 600 eV, 5 Å more vacuum or denser k-points in the self-consistent run moved r²SCAN's conductance by at most 1.3%, its excess energy by 0.2% and its work function by 0.09 eV (2%). Two other settings matter more. ", "lab_check": "The conductance hasn't been checked against measurements. The work functions missed our check, on 24 clean faces of ten elements, in films of 1.5 nm or more, against Derry, Kern and Worth's recommended values (as arXiv:1902.07811 quotes them). On average r²SCAN's were 0.28 eV (5.9%) off, PBEsol's 0.20 eV (4.2%) and RPBE's 0.41 eV (8.7%), mostly too low, where our mark was 5%. Their changes between faces were 38 to 43% off, against a mark of 35%, though about 89% had the right sign.", "doubts": ["Some of these results are doubtful; see the notes after them."], "results": {"r²SCAN": {"ballistic_conductance_along": {"[111]": {"in_quanta_of_2e2_over_h": 7.3, "per_area_of_the_cross_section_per_fOhm_m2": 0.944, "the_bulk's_per_fOhm_m2": 0.47, "over_the_bulk's": 2.01, "quanta_with_the_chemical_potential_shifted_by_eV": {"-0.2": 8.7, "-0.1": 8.48, "+0.1": 4.98, "+0.2": 4.1}, "conductivity_over_the_bulk's_if_all_states_had_one_lifetime": 0.758}}, "the_bulk's_density_of_states": 0.127, "work_function_eV": 4.94, "excess_energy_eV_per_atom": 0.869, "excess_energy_per_nominal_surface_J_m2": 2.39, "another_state_of_the_spins": {"from": "larger starting moments", "moments_muB": {"least": 0.0, "most": 0.1, "sum": 0.96}, "check": "With k-points that span 150 Å, starting from larger moments lowered the cell by 1.98 meV at best, perhaps in another state. That is under 3 meV, so the relaxation's own state is kept.", "conductance_per_area_per_fOhm_m2": {"[111]": 0.894}}}, "PBEsol": {"lengths_scaled_by": 0.9995, "ballistic_conductance_along": {"[111]": {"in_quanta_of_2e2_over_h": 7.34, "per_area_of_the_cross_section_per_fOhm_m2": 0.95, "the_bulk's_per_fOhm_m2": 0.486, "over_the_bulk's": 1.96, "quanta_with_the_chemical_potential_shifted_by_eV": {"-0.2": 8.95, "-0.1": 8.36, "+0.1": 5.01, "+0.2": 4.42}, "conductivity_over_the_bulk's_if_all_states_had_one_lifetime": 0.712}}, "density_of_states_at_the_chemical_potential_per_eV_and_atom_of_the_conductor": 0.875, "the_bulk's_density_of_states": 0.135, "work_function_eV": 5.0, "excess_energy_eV_per_atom": 0.935, "excess_energy_per_nominal_surface_J_m2": 2.58}, "RPBE": {"lengths_scaled_by": 1.0104, "ballistic_conductance_along": {"[111]": {"in_quanta_of_2e2_over_h": 7.39, "per_area_of_the_cross_section_per_fOhm_m2": 0.937, "the_bulk's_per_fOhm_m2": 0.495, "over_the_bulk's": 1.89, "quanta_with_the_chemical_potential_shifted_by_eV": {"-0.2": 8.7, "-0.1": 8.53, "+0.1": 4.88, "+0.2": 4.33}, "conductivity_over_the_bulk's_if_all_states_had_one_lifetime": 0.688}}, "density_of_states_at_the_chemical_potential_per_eV_and_atom_of_the_conductor": 0.94, "the_bulk's_density_of_states": 0.145, "work_function_eV": 4.8, "excess_energy_eV_per_atom": 0.748, "excess_energy_per_nominal_surface_J_m2": 2.02}, "PBEsol+SOC": {"lengths_scaled_by": 0.9995, "ballistic_conductance_along": {"[111]": {"in_quanta_of_2e2_over_h": 5.91, "per_area_of_the_cross_section_per_fOhm_m2": 0.766, "the_bulk's_per_fOhm_m2": 0.343, "over_the_bulk's": 2.23, "quanta_with_the_chemical_potential_shifted_by_eV": {"-0.2": 7.81, "-0.1": 8.11, "+0.1": 5.47, "+0.2": 4.64}, "conductivity_over_the_bulk's_if_all_states_had_one_lifetime": 0.746}}, "density_of_states_at_the_chemical_potential_per_eV_and_atom_of_the_conductor": 0.721, "the_bulk's_density_of_states": 0.122}}, "agreement_on_the_conductance_per_area": {"[111]": {"range_across_methods_as_percent_of_their_mean": 20, "it_is": "above the bulk's in every method"}}, "inside_the_wire": {"about": "In r²SCAN. The shares of the conductance along [111] weigh each state by its projections on the atoms' spheres, which favour d orbitals.", "a_bond_joins_atoms_of_the_ideal_cut_within_A": 3.05, "percent_of_the_bulk's_bonds_lost": 29, "mean_change_in_a_bond's_length_percent": -1.7, "widest_distance_across_between_nuclei_A": 7.0, "percent_of_atoms_that_lost_a_bond": 75, "percent_of_the_conductance_on_those": 84}, "structure_in_r²SCAN": {"repeat_A": [[5.0916, 0.0, 0.0]], "currents'_directions": {"[111]": [1.0, 0.0, 0.0]}, "atoms_A": [["Os", 0.0, 4.575, 6.628], ["Si", 2.546, 4.575, 6.549], ["Os", 1.697, 3.453, 8.572], ["Si", 4.243, 3.385, 8.611], ["Os", 3.394, 5.697, 8.572], ["Si", 0.849, 5.765, 8.611], ["Si", 0.85, 2.115, 6.504], ["Os", 3.395, 2.259, 6.587], ["Si", 4.242, 7.035, 6.504], ["Os", 1.697, 6.891, 6.587], ["Os", 1.673, 3.414, 4.643], ["Si", 4.269, 3.458, 4.516], ["Si", 0.823, 5.692, 4.516], ["Os", 3.418, 5.737, 4.643], ["Si", 2.546, 4.575, 10.765], ["Os", 0.0, 4.575, 10.598], ["Si", 2.519, 1.065, 8.661], ["Os", 0.023, 1.153, 8.559], ["Si", 2.573, 8.085, 8.661], ["Os", -0.023, 7.997, 8.559], ["Si", 0.875, 2.182, 10.596], ["Os", 3.37, 2.314, 10.57], ["Si", 4.217, 6.968, 10.596], ["Os", 1.721, 6.836, 10.57]]}, "notes_on_the_results": {"doubts": ["In r²SCAN two starts ended in different states of the spins. "]}, "run_times": ["r²SCAN relaxation of a bulk crystal, in VASP, 2 runs (2 atoms): 11 to 23 s each on 16 vCPUs (AMD EPYC, Intel Xeon).", "r²SCAN bands of a bulk crystal, in VASP (2 atoms): 184 s on 16 vCPUs (Intel Xeon).", "PBEsol relaxation of a bulk crystal, in VASP, 2 runs (2 atoms): 5 to 8 s each on 16 vCPUs (AMD EPYC).", "PBEsol bands of a bulk crystal, in VASP (2 atoms): 75 s on 16 vCPUs (AMD EPYC).", "RPBE relaxation of a bulk crystal, in VASP, 2 runs (2 atoms): 6 to 12 s each on 16 vCPUs (AMD EPYC).", "RPBE bands of a bulk crystal, in VASP (2 atoms): 102 s on 16 vCPUs (AMD EPYC).", "PBEsol bands with spin–orbit coupling of a bulk crystal, in VASP (2 atoms): 356 s on 16 vCPUs (AMD EPYC).", "PBEsol relaxation of a wire, in VASP, 2 runs (24 atoms): 118 to 166 s each on 32 vCPUs (AMD EPYC, Intel Xeon).", "r²SCAN relaxation of a wire, in VASP (24 atoms): 310 s on 32 vCPUs (AMD EPYC).", "r²SCAN single point of a wire, in VASP, 7 runs (24 atoms): 320 to 2,305 s each on 32 vCPUs (AMD EPYC, Intel Xeon).", "r²SCAN bands of a wire, in VASP, 2 runs (24 atoms): 848 to 3,704 s each on 32 vCPUs (AMD EPYC).", "r²SCAN single point of a bulk crystal, in VASP (2 atoms): 39 s on 16 vCPUs (Intel Xeon).", "PBEsol bands of a wire, in VASP (24 atoms): 437 s on 32 vCPUs (AMD EPYC).", "PBEsol single point of a bulk crystal, in VASP (2 atoms): 23 s on 16 vCPUs (Intel Xeon).", "RPBE bands of a wire, in VASP (24 atoms): 486 s on 32 vCPUs (AMD EPYC).", "RPBE single point of a bulk crystal, in VASP (2 atoms): 30 s on 16 vCPUs (AMD EPYC).", "PBEsol bands with spin–orbit coupling of a wire, in VASP (24 atoms): 1,557 s on 32 vCPUs (AMD EPYC).", "r²SCAN relaxation and then bands of a wire, in VASP (24 atoms): 6,931 s on 32 vCPUs (AMD EPYC)."]}